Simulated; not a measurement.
{"material": "amorphous SiO₂/largely crystalline HfO₂ with an oxide layer of 50% Ge and 50% Li, at 3.6×10¹⁴ cations/cm²", "family": "thinner and thicker dipole layers between amorphous silica and largely crystalline hafnia", "design": {"dopant": "Li", "codopant": "Ge", "share": 50, "cations": 4}, "added_cations_1e14_per_cm2": {"Ge": 1.81, "Li": 1.81}, "method": "Learned potentials made this structure. NEP89 quenched the two films, and PET-MAD relaxed them, and then, with every mass set to 25 u, melted the middle of the stack at 5000 K, held it at 3200 K for 4.5 ps, cooled it to 1400 K in 9 ps and then to 100 K, and relaxed it. r²SCAN at 500 eV (PAW, Γ point, dipole correction) then relaxed it for up to 12 steps, towards 0.12 eV/Å. Atoms tagged 0 stayed where the potentials put them, and those tagged 2 moved as one body. The undoped stacks' and crystalline oxides' values were calculated beforehand in the DFT code, with the same PAW files. A threshold shift is the vacuum step of a blank, which is the same stack with a layer of HfO₂, less this stack's. The blank's layer has as many cations as this one. What HSE06 adds to the blank is taken from a blank with eight. No cell was tested for whether bonds still join the silica to the hafnia.", "check_against_measurements": "At this dose the method failed its check. With La, Al and Y, mean shifts from the blank were 0.165 V off, where predicting no shift gives 0.166, though the three came out in the measured order. From the stack with no layer, which wasn't the check's zero, they were 0.05 V off. The measured values were interpolated or scaled from other doses, and the other elements and quantities are unchecked at this one. No measured shift was compared for Ge. No measured shift was compared for Li.", "limits": "There is no silicon channel, gate metal or fixed charge, and the layer was put at the interface by hand. The potentials have no explicit long-range electrostatics. PET-MAD's energies favour large dipoles more than r²SCAN's do, so it probably exaggerates differences between layers. The slab's free faces can set its gap. The melt's height is fixed by an assumed volume for each oxide, which the added thickness mostly repeats.", "note": "This is one small glass. Its step scatters from glass to glass by 0.6 to 1.2 V, depending on the layer, so only the mean of many is a prediction. A state's shares are as the DFT code divides it among the atoms, and another division would give other shares.", "zero_of_the_shifts": "The blank only adds HfO₂ to HfO₂, which should shift nothing, yet its vacuum step lies 0.21 ± 0.05 V from that of the stack with no layer, for an unknown cause. So the zero of these shifts is unsure by about that much, and those from the blank were mostly more negative than the measured ones.", "threshold_shift_of_all_cells_V": {"mean": -0.476, "standard_error": 0.076, "cells": 126, "mean_from_the_stack_with_no_layer": -0.257}, "r2SCAN": {"vacuum_step_hafnia_less_silica_eV": -0.521, "slab_gap_eV": 3.392, "highest_filled_state_shares": {"O": 0.94, "Si": 0.0, "Hf": 0.05, "Li": 0.0, "Ge": 0.0}, "lowest_empty_state_shares": {"O": 0.41, "Si": 0.0, "Hf": 0.58, "Li": 0.0, "Ge": 0.0}, "threshold_shift_V": -1.47, "largest_force_left_eV_per_angstrom": 0.106, "dopants": {"Ge": {"effective_coordination_number": 4.27, "oxygen_bond_angstrom": 1.778, "share_of_its_oxygens_on_Si": 0.56, "share_of_its_oxygens_on_Hf": 0.56}, "Li": {"effective_coordination_number": 2.53, "oxygen_bond_angstrom": 1.909, "share_of_its_oxygens_on_Si": 0.6, "share_of_its_oxygens_on_Hf": 0.4}}, "Si_O_Si_bridges": 42, "oxygens_on_one_Si": 12, "O_O_bonds": 0}, "structure_from_the_learned_potentials": {"cell_angstrom": [10.5, 10.5, 28.0], "elements": "O O O Si O O O Si Si Si O O O O Si O O O O O O O O O O Si Si O O O Si Si O Si O O Si O O O Si Si Si O Si O O Si O O O O O O O O Si O Si O O Si Si O Si O Si Si O Si O O O Hf O O Hf O O Hf O O O Hf O O Hf Hf Hf O O Hf Hf O O O Hf Hf O O O O O O O Hf O Hf Hf Hf O O O O O O O Hf O O Hf O O Hf O Hf O O O Hf Hf O Hf O O O O O O O O Hf Hf O Li Ge Ge O O O O O Li", "tags": "100111011010110110000010100110101110001000001010011100100010110000110111221221111112122221112211212222122111121212221111221121111111212112222121111111111", "positions_angstrom": [[8.467, 10.244, 12.205], [8.244, 7.063, 5.448], [1.873, 1.411, 7.267], [2.974, 4.145, 16.803], [1.732, 2.324, 13.571], [2.324, 6.276, 10.438], [1.326, 9.439, 7.536], [7.656, 6.144, 11.452], [9.926, 2.682, 9.878], [7.905, 9.722, 8.743], [7.175, 2.063, 12.511], [9.821, 8.393, 6.726], [8.093, 7.748, 11.539], [3.444, 9.102, 12.116], [4.308, 3.884, 6.656], [1.498, 0.346, 12.113], [5.655, 3.103, 10.492], [9.495, 9.501, 9.073], [7.973, 9.884, 5.533], [5.726, 4.216, 5.933], [7.394, 2.097, 5.8], [3.8, 10.243, 7.761], [9.832, 1.858, 12.847], [7.485, 3.846, 7.85], [7.607, 5.854, 9.829], [7.238, 3.66, 6.237], [0.405, 1.994, 7.016], [0.746, 2.537, 10.824], [8.757, 5.396, 12.362], [1.698, 5.361, 8.003], [5.155, 5.33, 13.087], [2.68, 9.256, 8.384], [3.223, 3.924, 10.714], [1.966, 9.398, 11.497], [8.755, 1.745, 10.488], [7.784, 0.582, 7.863], [1.443, 4.853, 6.473], [3.001, 4.612, 5.962], [5.276, 3.707, 13.036], [8.394, 4.509, 5.458], [8.338, 4.94, 8.708], [3.43, 1.327, 7.657], [1.965, 6.646, 8.942], [0.536, 7.417, 8.999], [7.373, 9.209, 11.625], [4.382, 4.26, 8.26], [9.441, 4.201, 9.672], [0.031, 8.687, 8.129], [7.431, 8.528, 7.705], [2.24, 9.623, 9.901], [3.648, 5.72, 12.639], [6.101, 9.231, 12.612], [0.649, 3.451, 6.38], [0.347, 5.81, 5.669], [7.029, 9.678, 10.093], [4.195, 2.248, 6.569], [9.213, 5.822, 5.984], [9.158, 5.789, 7.611], [5.698, 2.532, 12.033], [9.852, 1.128, 6.136], [1.215, 4.796, 12.357], [0.884, 1.83, 12.291], [8.248, 0.815, 6.309], [3.086, 7.684, 8.324], [8.273, 8.459, 6.29], [10.147, 2.132, 8.412], [2.573, 5.147, 11.579], [4.279, 3.351, 9.636], [3.798, 1.894, 9.129], [8.529, 1.352, 12.04], [1.391, 4.224, 16.538], [6.157, 5.955, 11.962], [9.213, 1.138, 20.276], [5.289, 9.975, 20.977], [5.062, 6.566, 18.564], [4.015, 2.832, 22.175], [5.488, 6.295, 20.664], [9.178, 10.117, 18.101], [9.547, 8.016, 19.757], [7.81, 4.821, 18.358], [0.342, 6.35, 14.773], [1.813, 8.082, 16.768], [0.979, 9.655, 14.822], [2.908, 7.858, 21.921], [9.741, 7.848, 16.943], [1.121, 4.508, 20.481], [5.382, 2.762, 20.634], [7.842, 1.095, 21.812], [0.451, 6.504, 20.464], [0.512, 1.197, 16.223], [9.714, 3.632, 15.066], [7.317, 0.783, 18.222], [2.668, 4.511, 21.784], [3.469, 9.813, 22.369], [8.944, 3.996, 19.964], [7.527, 6.636, 19.583], [0.05, 2.706, 20.741], [2.483, 1.126, 18.543], [6.088, 8.244, 21.466], [6.937, 6.083, 22.162], [3.875, 4.415, 20.139], [6.403, 4.481, 20.257], [6.241, 4.295, 17.072], [8.802, 9.616, 21.775], [1.214, 8.453, 21.011], [0.66, 6.345, 16.819], [0.841, 2.327, 18.694], [4.829, 9.978, 16.472], [7.992, 8.22, 18.128], [8.063, 7.717, 21.336], [4.047, 10.378, 14.476], [9.211, 2.765, 22.294], [3.042, 0.741, 16.613], [1.538, 2.841, 22.346], [1.639, 6.266, 22.225], [1.192, 0.849, 20.806], [1.244, 10.008, 18.586], [0.354, 9.541, 16.815], [7.348, 6.562, 17.067], [7.016, 9.388, 19.482], [10.3, 9.945, 20.213], [3.942, 7.885, 20.263], [4.724, 1.229, 12.118], [10.188, 2.947, 16.896], [6.226, 0.152, 22.552], [5.467, 6.17, 16.465], [5.902, 1.312, 16.449], [8.386, 2.505, 17.697], [6.815, 9.612, 16.995], [3.375, 7.658, 18.204], [10.217, 4.875, 13.662], [0.922, 8.306, 11.944], [7.975, 4.409, 21.66], [4.574, 8.002, 16.379], [6.506, 1.034, 20.248], [1.55, 6.615, 18.755], [9.649, 5.048, 17.594], [6.736, 2.848, 22.142], [9.367, 6.141, 21.672], [3.892, 1.036, 20.298], [4.093, 6.123, 22.183], [2.031, 0.777, 14.849], [2.768, 1.231, 21.945], [5.767, 2.333, 18.62], [0.892, 8.018, 13.825], [5.188, 2.834, 17.019], [4.619, 10.136, 12.827], [4.075, 3.529, 15.731], [5.537, 5.918, 14.511], [4.028, 9.7, 18.311], [3.356, 5.721, 16.91], [3.381, 3.008, 17.943], [10.111, 7.722, 10.898]]}, "structure_after_r2SCAN": {"cell_angstrom": [10.5, 10.5, 28.0], "elements": "O O O Si O O O Si Si Si O O O O Si O O O O O O O O O O Si Si O O O Si Si O Si O O Si O O O Si Si Si O Si O O Si O O O O O O O O Si O Si O O Si Si O Si O Si Si O Si O O O Hf O O Hf O O Hf O O O Hf O O Hf Hf Hf O O Hf Hf O O O Hf Hf O O O O O O O Hf O Hf Hf Hf O O O O O O O Hf O O Hf O O Hf O Hf O O O Hf Hf O Hf O O O O O O O O Hf Hf O Li Ge Ge O O O O O Li", "tags": "100111011010110110000010100110101110001000001010011100100010110000110111221221111112122221112211212222122111121212221111221121111111212112222121111111111", "positions_angstrom": [[8.494, 10.268, 12.193], [8.244, 7.063, 5.448], [1.873, 1.411, 7.267], [3.035, 4.475, 16.676], [1.81, 2.538, 13.438], [2.38, 6.308, 10.426], [1.326, 9.439, 7.536], [7.596, 6.216, 11.388], [9.925, 2.708, 9.863], [7.905, 9.722, 8.743], [7.216, 2.09, 12.496], [9.821, 8.393, 6.726], [8.048, 7.812, 11.48], [3.466, 9.172, 12.1], [4.308, 3.884, 6.656], [1.613, 0.483, 12.053], [5.692, 3.168, 10.453], [9.495, 9.501, 9.073], [7.973, 9.884, 5.533], [5.726, 4.216, 5.933], [7.394, 2.097, 5.8], [3.8, 10.243, 7.761], [9.897, 1.862, 12.83], [7.485, 3.846, 7.85], [7.59, 5.892, 9.776], [7.238, 3.66, 6.237], [0.405, 1.994, 7.016], [0.758, 2.617, 10.772], [8.693, 5.493, 12.313], [1.698, 5.361, 8.003], [5.168, 5.401, 13.048], [2.68, 9.256, 8.384], [3.23, 3.937, 10.717], [1.994, 9.5, 11.481], [8.778, 1.762, 10.49], [7.784, 0.582, 7.863], [1.443, 4.853, 6.473], [3.001, 4.612, 5.962], [5.371, 3.783, 13.007], [8.394, 4.509, 5.458], [8.338, 4.94, 8.708], [3.43, 1.327, 7.657], [1.965, 6.646, 8.942], [0.536, 7.417, 8.999], [7.361, 9.278, 11.612], [4.382, 4.26, 8.26], [9.432, 4.221, 9.673], [0.031, 8.687, 8.129], [7.431, 8.528, 7.705], [2.251, 9.669, 9.882], [3.623, 5.706, 12.67], [6.103, 9.331, 12.609], [0.649, 3.451, 6.38], [0.347, 5.81, 5.669], [7.016, 9.744, 10.081], [4.195, 2.248, 6.569], [9.213, 5.822, 5.984], [9.158, 5.789, 7.611], [5.76, 2.603, 11.997], [9.852, 1.128, 6.136], [1.165, 4.899, 12.273], [0.931, 1.936, 12.236], [8.248, 0.815, 6.309], [3.086, 7.684, 8.324], [8.273, 8.459, 6.29], [10.147, 2.132, 8.412], [2.577, 5.172, 11.568], [4.283, 3.356, 9.638], [3.798, 1.894, 9.129], [8.577, 1.377, 12.046], [1.451, 4.579, 16.422], [6.08, 6.033, 11.847], [9.282, 1.519, 20.155], [5.359, 10.355, 20.856], [5.148, 6.948, 18.431], [4.085, 3.213, 22.053], [5.558, 6.676, 20.543], [9.237, 10.488, 17.963], [9.618, 8.403, 19.633], [7.862, 5.167, 18.237], [0.349, 6.635, 14.671], [1.872, 8.415, 16.639], [1.024, 9.99, 14.734], [2.978, 8.238, 21.8], [9.801, 8.19, 16.831], [1.19, 4.889, 20.36], [5.452, 3.143, 20.513], [7.912, 1.476, 21.691], [0.521, 6.885, 20.343], [0.617, 1.546, 16.152], [9.776, 3.864, 14.959], [7.374, 1.143, 18.11], [2.738, 4.892, 21.662], [3.539, 10.193, 22.248], [9.019, 4.382, 19.845], [7.596, 7.013, 19.46], [0.12, 3.087, 20.62], [2.564, 1.482, 18.438], [6.158, 8.624, 21.345], [7.007, 6.463, 22.04], [3.945, 4.796, 20.017], [6.473, 4.861, 20.136], [6.268, 4.65, 16.953], [8.872, 9.997, 21.653], [1.284, 8.834, 20.89], [0.715, 6.686, 16.709], [0.905, 2.693, 18.589], [4.907, 10.31, 16.381], [8.055, 8.574, 18.007], [8.133, 8.098, 21.214], [4.09, 10.623, 14.395], [9.281, 3.146, 22.172], [3.139, 1.071, 16.526], [1.607, 3.222, 22.225], [1.709, 6.647, 22.104], [1.262, 1.23, 20.684], [1.313, 10.37, 18.474], [0.415, 9.883, 16.722], [7.424, 6.903, 16.939], [7.104, 9.769, 19.367], [10.37, 10.326, 20.091], [4.012, 8.266, 20.141], [4.765, 1.315, 12.01], [10.267, 3.285, 16.833], [6.296, 0.533, 22.431], [5.548, 6.538, 16.345], [5.984, 1.651, 16.332], [8.448, 2.881, 17.6], [6.883, 9.943, 16.882], [3.444, 8.004, 18.09], [10.212, 5.139, 13.602], [0.906, 8.45, 11.92], [8.044, 4.789, 21.538], [4.621, 8.345, 16.248], [6.576, 1.414, 20.126], [1.625, 6.971, 18.634], [9.71, 5.39, 17.475], [6.806, 3.228, 22.021], [9.437, 6.522, 21.55], [3.962, 1.416, 20.177], [4.163, 6.504, 22.062], [2.111, 1.082, 14.786], [2.838, 1.612, 21.824], [5.823, 2.688, 18.493], [0.889, 8.31, 13.814], [5.247, 3.172, 16.887], [4.623, 10.252, 12.772], [4.084, 3.791, 15.594], [5.599, 6.084, 14.412], [4.117, 10.046, 18.214], [3.459, 6.038, 16.783], [3.428, 3.358, 17.836], [10.08, 7.842, 10.911]]}, "run_times": ["melt and quench of 2 cells with the learned potential PET-MAD, 64 runs (153 atoms): 1,897 to 5,195 s each on 4 vCPUs (AMD EPYC, Intel Xeon).", "r²SCAN relaxation, 127 runs (153 atoms): 91 to 842 s each on 16 vCPUs (AMD EPYC, Intel Xeon).", "HSE06 single point, 4 runs (153 atoms): 380 to 517 s each on 16 vCPUs (AMD EPYC)."]}